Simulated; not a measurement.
{"formula": "ZrNiSn", "space_group": "F-43m", "property": "a U for most anions' p and metals' d shells, and the gap", "method": {"name": "ACBN0, starting from the crystal as relaxed in r²SCAN", "program": "Octopus 16.4; Quantum ESPRESSO 7.5", "run_in": "PBEsol+U by ACBN0", "as_run": ["Octopus calculated a U, less its J, for each shell below, from its own orbitals and occupations by ACBN0, self-consistently in PBEsol, without spin or spin–orbit coupling and with no atom moved."], "by_quantity": ["band gap: PBEsol with ACBN0's U's; with no U on a p shell"], "in_general": "ACBN0 gives most anions' p shells and most metals' filled or filling d shells a U, from their Hartree–Fock energy, self-consistently in PBEsol without spin–orbit coupling. Its orbitals aren't orthogonalised, which can change gaps by 1 eV. A magnet starts from its ground state's order, and its orbitals' states aren't searched. On 67 crystals, four magnetic, our tests missed measured gaps by 0.5 eV on average, and by up to 2.4. Octopus calculates the U's and the bands, and Quantum ESPRESSO checks the gap with the same U's. Our own scripts read the gaps from them."}, "notes": ["Octopus calculated a U, less its J, for each shell below, from its own orbitals and occupations by ACBN0, self-consistently in PBEsol, without spin or spin–orbit coupling and with no atom moved.", "The band edges were sought on the k-mesh, and at the ground state's own edges and nearest valleys.", "No p shell gets a U in this crystal, so a gap between s and p bands stays about as narrow as in plain PBEsol."], "structure": {"cell": {"a": 6.114}, "sites": [["Zr", "4a", 0, 0, 0], ["Ni", "4c", 0.25, 0.25, 0.25], ["Sn", "4b", 0.5, 0.5, 0.5]], "relaxed_in": "r²SCAN", "starting_structure": "a calculated one from the Materials Project"}, "values": {"band_gap_by_ACBN0_in_eV": "0.14 (with no U on a p shell)", "mean_U_of_the_most_electronegative_anion's_p_shell_by_ACBN0_in_eV": null}, "notes_on_the_results": {"notes": ["Hubbard U: Ni 3d 11.00, Sn 4d 12.47 and Zr 4d 1.78 eV. No other shell gets one. A state counts towards a U by its share on that shell, so the U is smaller, often by half, where the shell's band mixes with another.", "Band gap: those U's give 0.14 eV (Quantum ESPRESSO, which checks it, gives 0.18 eV). It is indirect, and the least direct one is 0.53 eV. In plain PBEsol, on the same structure, the gap is 0.49 eV."]}, "run_times": {"this_calculation": ["Octopus, PBEsol ACBN0 self-consistent DFT+U ground state with a second run without U (3 atoms, 4×4×4 k-mesh, 26×26×26 real-space grid): 3.1 min on 16 vCPUs (AMD EPYC)."]}}